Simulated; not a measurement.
{"formula": "ScMg5Pd4", "space_group": "P4/mmm", "property": "magnetic ground state among collinear orders", "method": {"name": "r²SCAN", "program": "dft", "known_error": "On metals with no moment on V to Ni or in an f shell in our tests, it told rightly whether a magnet has a net moment or is an antiferromagnet in 4 of 7, gave moments to 7 of 18 that have no magnetic order, and made weak magnets' moments several times too large. Its competing phases and elements may have used any of our builds. Put on one zero, their energies agreed within 0.13 meV per atom in nine of ten, but about one magnetic run in fifty ended in another state."}, "notes": ["The moments are spins alone, and a site's is that within a sphere whose radius is about 0.4 of its atom's shortest bond."], "caution": "Some of these results are doubtful; see the notes after them.", "values": {"magnetic_order": "antiferromagnetic", "kind_of_order_is_decided_in_this_method": false, "net_moment_μB_per_formula_unit": 0.0, "site_moments_μB": {"Sc": [0.39, -0.39]}, "list_of_orders": [{"order": "spins opposed in none of the Sc–Sc pairs at 3.22 Å, none at 4.55 Å and half at 16.62 Å", "energy_meV_per_magnetic_atom": -1.7}, {"order": "the ground state's order (spins opposed in none of the Sc–Sc pairs at 3.22 Å, none at 4.55 Å and all at 16.62 Å)", "energy_meV_per_magnetic_atom": -0.5}, {"order": "parallel spins", "energy_meV_per_magnetic_atom": 0}, {"order": "spins opposed in half of the Sc–Sc pairs at 3.22 Å, half at 4.55 Å and none at 16.62 Å", "energy_meV_per_magnetic_atom": 10.0}]}, "structure": {"cell": {"a": 3.217, "c": 16.623}, "sites": [["Sc", "1a", 0, 0, 0], ["Mg", "1d", 0.5, 0.5, 0.5], ["Mg", "2h", 0.5, 0.5, 0.1341], ["Mg", "2h", 0.5, 0.5, 0.3161], ["Pd", "2g", 0, 0, 0.2236], ["Pd", "2g", 0, 0, 0.4081]], "relaxed_in": "r²SCAN", "starting_structure": "a calculated one from the Alexandria database"}, "ground_state": {"method": "r²SCAN", "program": "dft", "energy_above_hull_meV_per_atom": 77}, "notes_on_the_results": {"notes": ["By their coarse meshes of k-points, the list's energies can be several meV off.", "The magnetic order is undecided, since the lowest states are too close to rank with confidence. One of them has a net moment of 0.6 μB per formula unit, and the values are for another. Spins are parallel out to 16.40 Å, and opposed in all of the Sc–Sc pairs at 16.62 Å and in all at 16.93 Å. The spins form alternating (001) layers, 16.6 Å apart. DFT often gives a metal weak moments that the real one lacks, so this one's may not be real.", "This is the lowest state found from nine collinear starts. The list's distances and energies, per Sc, are from rougher runs with fewer k-points, on the structure relaxed from parallel spins. With the full k-points, and relaxed only where that promised a gain, this state lies 2.4 meV per Sc below parallel spins. Relaxing this order promised next to no gain, so its structure is the one to which the parallel start relaxed. The order that is lowest in the list ends 1.3 meV per Sc above this one. The list leaves out further states, from +14.3 up."]}}